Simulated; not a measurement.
{"formula": "K2CuMnS4", "space_group": "Fddd", "property": "refractive index and optical absorption", "method": {"name": "r²SCAN by independent particles, moved to HSE06's gap, without excitons, local fields, phonons or spin–orbit coupling", "program": "dft", "known_error": "We have no test on magnets, and in our tests on 54 other crystals with direct gaps over 1.2 eV, it missed the refractive index measured below the gap by 3% on average."}, "notes": ["In a magnet one shift for all transitions is crude, and those within an ion's own shell, which colour many such crystals, are missing.", "HSE06 can hold up moments and open a false gap in a compound that is really a metal, as many with one d electron or a mixed valence are.", "The onsets share the error of HSE06's gap. In our tests on 44 magnetic insulators of 3d metals, HSE06 missed the measured gap, mostly an edge of absorption, by 0.7 eV on average, and was usually too wide.", "Coordinates of k are in the reciprocal axes of the conventional cell.", "The remaining notes are on the crystal's structure and ground state.", "r²SCAN can choose the wrong magnetic order, or give one to a crystal that really has none."], "caution": "Some of these results are doubtful; see the notes after them.", "values": {"refractive_index_at_long_wavelengths": 2.7, "electronic_permittivity": 7.31, "refractive_index_at_589_nm": 2.07, "refractive_index_at_589_nm_by_polarisation": {"along a": 1.85, "along b": 2.18, "along c": 2.21}, "birefringence_at_long_wavelengths": 0.674, "birefringence_at_589_nm": 0.359, "abbe_number": null, "onset_of_direct_absorption_at_1_per_μm_eV": 1.1, "onset_above_band_gap_eV": 0.22, "onset_of_direct_absorption_at_10_per_μm_eV": 1.38, "direct_absorption_at_589_nm_per_μm": 16, "efficiency_of_an_ideal_solar_cell_0.5_μm_thick_by_direct_absorption_percent": 24.2}, "structure": {"origin_choice": 2, "cell": {"a": 5.493, "b": 12.764, "c": 22.145}, "sites": [["K", "16g", 0.125, 0.125, 0.4441], ["Cu", "8a", 0.125, 0.125, 0.125], ["Mn", "8b", 0.125, 0.125, 0.625], ["S", "32h", 0.1035, 0.2791, 0.9298]], "relaxed_in": "r²SCAN", "starting_structure": "a calculated one from the Open Quantum Materials Database"}, "ground_state": {"method": "r²SCAN", "program": "dft", "energy_above_hull_meV_per_atom": 17, "magnetic_order": "ferromagnetic"}, "notes_on_the_results": {"notes": ["Every transition is moved up by 0.46 eV, which makes the least direct gap 1.10 eV, as in HSE06. The band gap in HSE06 is 0.89 eV, and without phonons nothing is absorbed between the two.", "The transition across r²SCAN's least direct gap, at a point near k = (0.56, 0.02, 0.03), is forbidden or nearly so: its Kane energy 2|p|²/m is under 0.01 eV. The first transition at that point whose mean Kane energy is 1 eV or more lies 0.39 eV higher.", "The polarisations' onsets lie close together: their spread, from where one reaches 1 per μm to where all do, is 0.08 eV.", "Up to 8 eV, the mean ε₂, smoothed by 0.1 eV, has peaks of 7.6 at 1.6 eV, 4.0 at 2.6 eV, 4.0 at 3.8 eV and 3.9 at 5.1 eV.", "Light of 589 nm lies above the direct gap, so the index there is the real part of a complex one, which we haven't tested and which can change fast with the wavelength. The mean index rises by 0.2972 from 656 to 486 nm, for an Abbe number of 3.6, which doesn't count, since the crystal absorbs at or near those wavelengths.", "Sunlight (AM1.5G) offers 52.1 mA/cm² above the band gap of 0.89 eV, of which a film 500 nm thick on a mirror, with no reflection at its front, absorbs 44.0 by direct transitions. With only the radiative loss of a perfect absorber with that gap, a film's efficiency would be 24.2%.", "The remaining notes are on the crystal's structure and ground state.", "Without a U, the gap in r²SCAN of a compound with moments on an open d shell can be several times too narrow."]}, "run_times": {"this_property": ["HSE06 single point with band energies, 2 runs (16 atoms, 24 k-points, bands at 5 k-points, spin-polarised): 49 to 59 s each on 16 vCPUs.", "PBEsol+U single point, 4 runs (16 atoms, 12 k-points, spin-polarised): 15 to 40 s each on 4 vCPUs (Intel Xeon), summing to 2.2 min.", "PBEsol+U search for the lowest filling of the orbitals (16 atoms, 12 k-points, spin-polarised, light settings): 78 s on 4 vCPUs (Intel Xeon).", "r²SCAN single point with independent-particle optics (16 atoms, 160 k-points, 80-point k-mesh for the optics, 160 bands, k·p interpolation between the k-points, spin-polarised): 86 s on 16 vCPUs (Intel Xeon).", "r²SCAN single point with independent-particle optics (16 atoms, 160 k-points, 1 k-point for the optics, 34 empty bands, spin-polarised): 1.7 min on 16 vCPUs (Intel Xeon).", "Together these used 93 vCPU-minutes."]}}